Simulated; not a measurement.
{"formula": "Li2IrO3", "space_group": "C2/m", "property": "the optical frequencies, with the atoms that move in each", "method": {"name": "lattice dynamics at Γ, starting from the crystal as relaxed in HSEsol", "program": "Our DFT code for the ground state", "in_general": "The harmonic frequencies at the zone centre of the primitive cell are calculated in the ground state's own method and magnetic order, for a metal or an insulator. They leave out the longitudinal shift, anharmonicity and the rest of the zone, so they can't show that a crystal is stable. Against 15 or more crystals' measurements, r²SCAN's and HSE06's highest frequency was typically 2 or 3% off, more if soft. Our DFT code gives the force constants, or VASP the forces on displaced atoms, from which our own scripts take them. The scripts impose the crystal's symmetry and the acoustic sum rule, and find the modes."}, "structure": {"cell": {"a": 5.042, "b": 8.771, "c": 5.055, "beta": 109.21}, "sites": [["Li", "2a", 0, 0, 0], ["Li", "2d", 0, 0.5, 0.5], ["Li", "4g", 0, 0.3431, 0], ["Ir", "4h", 0, 0.1692, 0.5], ["O", "4i", 0.2333, 0, 0.7322], ["O", "8j", 0.2516, 0.1718, 0.2651]], "relaxed_in": "HSEsol", "starting_structure": "a calculated one from the Open Quantum Materials Database"}, "values": {"lowest_optical_vibration_at_Γ_in_cm⁻¹": null, "highest_vibration_at_Γ_without_the_longitudinal_shift_in_cm⁻¹": null}, "notes_on_the_results": {"notes": ["Optical vibrations: no result. Its electrons found their state only from a start with a U, so the response's own runs could settle in another."]}}